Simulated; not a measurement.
{"formula": "Co2PdPt9", "space_group": "P4/mmm", "property": "electric field gradients and quadrupole couplings", "method": {"name": "r²SCAN", "program": "dft", "known_error": "In our tests on 74 crystals, none a known magnet or with a U, 83 quadrupole couplings lay typically 10% from the measured ones, but small ones can be far off, and in four salts with nearly degenerate d orbitals Fe's Mössbauer splittings were mostly 1.6 to 3 times too large."}, "notes": ["Spin–orbit coupling is left out, which can move the gradients at and beside Pt. In our tests it moved some heavy elements' by next to nothing, and Bi's in Bi₂Se₃ by over half.", "The gradients are those of the magnetic state, whose order, uneven filling of the orbitals or slight distortion can give a site a gradient or an asymmetry that the structure's symmetry forbids.", "The remaining notes are on the crystal's structure and ground state.", "r²SCAN can give a metal moments that are too large, or that the real one lacks, and can choose the wrong order."], "caution": "Some of these results are doubtful; see the notes after them.", "structure": {"cell": {"a": 3.888, "c": 11.68}, "sites": [["Co", "2g", 0, 0, 0.3334], ["Pd", "1a", 0, 0, 0], ["Pt", "1c", 0.5, 0.5, 0], ["Pt", "2e", 0, 0.5, 0.5], ["Pt", "2h", 0.5, 0.5, 0.3364], ["Pt", "4i", 0, 0.5, 0.1728]], "relaxed_in": "r²SCAN", "starting_structure": "a calculated one from the Alexandria database"}, "values": {"sites": null}, "ground_state": {"method": "r²SCAN", "program": "dft", "energy_above_hull_meV_per_atom": 0, "magnetic_order": "ferromagnetic"}, "notes_on_the_results": {"notes": ["The gradients are for atoms at rest. Vzz is the tensor's principal value of largest size, in 10²¹ V/m², and η its asymmetry. A site's number counts its element's sites in the structure's order. None is given as a value, since a gradient at Pt didn't settle.", "The gradient at Pt1 didn't settle, since its Vzz of about +0.48 changes by 0.82 on a coarser mesh of k-points.", "At Pt2, Vzz = −7.31 at right angles to c and η = 0.04.", "At Pt3, Vzz = −6.96 along c and η = 0.", "At Pt4, Vzz = −2.44 at right angles to c and η = 0.36. A coarser mesh of k-points changes it by 6%.", "By Löwdin's projections, Pt2's d orbitals hold 8.98 electrons, and dxy + dx²−y² − (dxz + dyz)/2 − dz² is +0.10, with z along the axis of Vzz; Pt3's d orbitals hold 8.96 electrons, and dxy + dx²−y² − (dxz + dyz)/2 − dz² is +0.09, with z along the axis of Vzz; Pt4's d orbitals hold 8.97 electrons, and dxy + dx²−y² − (dxz + dyz)/2 − dz² is +0.08, with z along the axis of Vzz. These counts move charge from anions to cations, so they compare only between sites with like neighbours, and to about 0.03 electron. A positive imbalance makes Vzz more positive, but uneven p orbitals, which aren't counted, often outweigh it.", "Vzz at other sites: Co −1.36, Pd −2.12. Vzz at Pd is unsure, since it changes much with the k-points.", "At another element's site that isn't called unsure, a coarser mesh of k-points may change the gradient by up to a quarter, or by 0.04 × 10²¹ V/m² where it is small."]}, "run_times": {"this_property": ["r²SCAN single point with electric field gradients, 2 runs (12 atoms, spin-polarised, 800 eV cutoff): 59 s (486 k-points) and 1.9 min (1,024 k-points) on 16 vCPUs (AMD EPYC).", "r²SCAN single point (12 atoms, 486 k-points, spin-polarised): 47 s on 16 vCPUs (AMD EPYC).", "Together these used 59 vCPU-minutes."]}}